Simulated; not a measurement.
{"formula": "Ba2CdAsP", "space_group": "Cmc2_1", "property": "relaxed structure and formation energy", "method": {"name": "r²SCAN+rVV10", "program": "dft"}, "notes": ["A learned potential took the relaxation's first steps, and DFT finished it. No distortion of lower symmetry was looked for, except any that an order of spins or orbitals brings, so the crystal may be unstable against one.", "The hull is built from a list of measured and predicted phases of these elements, in the same method. Most of those were relaxed by a learned potential and then loosely by DFT, which in a few left the potential's cell as it was.", "A label such as Ba1 counts that element's sites, in the structure's order.", "The formation energy is relative to bcc Ba, hcp Cd, grey As and black P (measured enthalpies usually start from red P or else from white P, which lies higher).", "Our list of phases has no other structure of this formula, so none was compared."], "caution": "Some of these results are doubtful; see the notes after them.", "values": {"formation_energy_eV_per_atom": -1.129, "energy_above_hull_meV_per_atom": 0, "cohesive_energy_eV_per_atom": 3.61, "band_gap_eV": 0.83, "gap_is_direct": true, "least_direct_gap_eV": 0.83, "density_g_per_cm3": 5.24, "volume_Å3_per_atom": 31.27, "magnetic_order": "none", "dimensions_of_bonding": 3, "is_polar": true, "nearest_neighbours_Å": {"Cd–P": 2.67, "Cd–As": 2.87, "Ba–P": 3.12}, "neighbours": {"Ba1": "1 P at 3.12 Å and 4 As (2 at 3.28 and 2 at 3.34 Å) [distorted BaPAs₄ square pyramid; 1 more P at 4.05 Å]", "Ba2": "3 P (1 at 3.15 and 2 at 3.23 Å) and 2 As at 3.39 Å [distorted BaP₃As₂ square pyramid]", "Cd": "2 P at 2.67 Å and 2 As at 2.87 and 2.95 Å [CdP₂As₂ tetrahedron, angles 103 to 116°]", "As": "2 Cd at 2.87 and 2.95 Å (127° apart) and 6 Ba (2 at 3.28, 2 at 3.34 and 2 at 3.39 Å)", "P": "2 Cd at 2.67 Å (116° apart) and 4 Ba (1 at 3.12, 1 at 3.15 and 2 at 3.23 Å)"}, "shortest_distances_of_other_pairs_Å": {"Ba–Cd": 3.47, "Ba–Ba": 3.97}, "lowest_mixture_of_other_formulas": [{"formula": "Ba2CdAs2", "space_group": "Cmc2_1", "share_of_atoms": 0.5, "formation_energy_eV_per_atom": -1.164, "structure_is_from": "the Materials Project"}, {"formula": "Ba2CdP2", "space_group": "Cmc2_1", "share_of_atoms": 0.5, "formation_energy_eV_per_atom": -1.088, "structure_is_by_analogy": true}], "energy_above_that_mixture_meV_per_atom": -3}, "structure": {"cell": {"a": 4.523, "b": 17.112, "c": 8.079}, "sites": [["Ba", "4a", 0, 0.0414, 0], ["Ba", "4a", 0, 0.2073, 0.3437], ["Cd", "4a", 0, 0.4043, 0.149], ["As", "4a", 0, 0.4391, 0.8019], ["P", "4a", 0, 0.1701, 0.7258]], "relaxed_in": "r²SCAN+rVV10", "before_relaxation": {"source": "a calculated one, made by putting other elements into a structure from the Materials Project or the Crystallography Open Database and relaxing it with the learned potential PET-OMat", "space_group": "Cmc2_1", "cell": {"a": 4.56, "b": 17.387, "c": 8.226}, "sites": [["Ba", "4a", 0, 0.0416, 0], ["Ba", "4a", 0, 0.2079, 0.3523], ["Cd", "4a", 0, 0.4042, 0.1523], ["As", "4a", 0, 0.4388, 0.8052], ["P", "4a", 0, 0.1709, 0.7296]]}}, "notes_on_the_results": {"notes": ["Through its 4 As and 1 P, Ba1 shares edges with 6 Ba and 4 Cd, and corners with 11 Ba (Ba–P/As–Ba 104 to 147°) and 2 Cd. Through its 2 As and 3 P, Ba2 shares edges with 4 Ba and 3 Cd, and corners with 11 Ba (Ba–P/As–Ba 99 to 147°) and 4 Cd. Through its 2 As and 2 P, Cd shares edges with 7 Ba, and corners with 6 Ba and 4 Cd (Cd–P/As–Cd 116 to 127°).", "No moments survive from a start with parallel spins.", "The band gap is direct, at Γ.", "At its size, the gap in r²SCAN+rVV10 is typically 20 to 40% too narrow, by our tests, and can be under half the real one."], "on_the_method": {"known_error": "On compounds with a large volume per atom in our tests, it missed measured formation enthalpies by 0.06 eV per atom and volumes by 1.7% on average. Its competing phases and elements may have used any of our builds. Put on one zero, their energies agreed within 0.13 meV per atom in nine of ten, but about one magnetic run in fifty ended in another state."}}, "run_times": {"relaxation_and_ground_state": ["The learned potential PET-MAD, first guess at the structure, which DFT may not use (10 atoms): 14 s on 4 vCPUs (Intel Xeon).", "r²SCAN+rVV10 single point, 3 runs (10 atoms): from 25 s (36 k-points, spin-polarised) to 52 s (192 k-points) on 4 vCPUs (Intel Xeon), summing to 2.0 min.", "r²SCAN+rVV10 relaxation (10 atoms, 60 k-points, 5 steps): 20 s on 16 vCPUs (Intel Xeon).", "r²SCAN+rVV10 single point with band energies (10 atoms, 80 k-points, bands at 96 k-points): 31 s on 16 vCPUs (Intel Xeon).", "r²SCAN+rVV10 single point with band energies (10 atoms, 80 k-points, bands at 4 k-points): 32 s on 4 vCPUs (Intel Xeon).", "Together these used 25 vCPU-minutes."]}}